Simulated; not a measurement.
{"formula": "Hf6ON", "space_group": "R-3", "property": "shifts of the vibrations at Γ with pressure", "method": {"name": "harmonic modes at Γ, from force constants by perturbation theory in r²SCAN, in cells with 2% less and more volume, with the shape and atoms relaxed", "program": "The DFT code, with our own scripts for the modes and their slopes", "known_error": "In our only test on a metal, Sb, the slope was nearly twice the measured one, while in 14 insulators without moments, half of 62 measured slopes, all under 10 cm⁻¹ per GPa, were met within 0.4."}, "notes": ["A Grüneisen parameter is −d ln ν/d ln V, and a slope is that times the frequency over the bulk modulus, both at zero pressure and 0 K.", "In our tests, two codes' Grüneisen parameters differed by up to 0.15 for lines above 170 cm⁻¹, and mostly by up to 0.4 for those from 90 to 150, and none under 90 was compared. For a line near 90 cm⁻¹ that pressure softens fast, they were −5.9 and −4.4.", "In our tests on 20 non-magnetic metals in r²SCAN, 1.5 times the k-points along each axis changed the highest line's Grüneisen parameter by 3% or less in 18, and by 10 and 14% in the other two.", "The k-points can move a metal's low modes far: in our tests a denser mesh raised one by half in one metal, and made a large imaginary one real in another.", "The values leave out spin–orbit coupling."], "caution": "Some of these results are doubtful; see the notes after them.", "values": {"highest_mode_slope_cm-1_per_GPa": 4.4, "highest_mode_gruneisen_parameter": 1.32, "least_gruneisen_parameter_of_modes_from_50_cm-1": 0.8, "modes": [{"frequency_cm-1": 92, "symmetry": "Eg", "allowed_in": "Raman", "gruneisen_parameter": 1.1, "slope_cm-1_per_GPa": 0.6, "kinetic_energy_and_motion": "Hf 100%"}, {"frequency_cm-1": 107, "symmetry": "Eu", "allowed_in": "infrared", "gruneisen_parameter": 0.8, "slope_cm-1_per_GPa": 0.5, "kinetic_energy_and_motion": "Hf 100%"}, {"frequency_cm-1": 125, "symmetry": "Eg", "allowed_in": "Raman", "gruneisen_parameter": 2.1, "slope_cm-1_per_GPa": 1.7, "kinetic_energy_and_motion": "Hf 100%"}, {"frequency_cm-1": 126, "symmetry": "Ag", "allowed_in": "Raman", "gruneisen_parameter": 2.3, "slope_cm-1_per_GPa": 1.8, "kinetic_energy_and_motion": "Hf 100%"}, {"frequency_cm-1": 144, "symmetry": "Ag", "allowed_in": "Raman", "gruneisen_parameter": 1.5, "slope_cm-1_per_GPa": 1.4, "kinetic_energy_and_motion": "Hf 100%"}, {"frequency_cm-1": 150, "symmetry": "Eg", "allowed_in": "Raman", "gruneisen_parameter": 1.5, "slope_cm-1_per_GPa": 1.4, "kinetic_energy_and_motion": "Hf 100%"}, {"frequency_cm-1": 154, "symmetry": "Au", "allowed_in": "infrared", "gruneisen_parameter": 1.4, "slope_cm-1_per_GPa": 1.4, "kinetic_energy_and_motion": "Hf 100%"}, {"frequency_cm-1": 160, "symmetry": "Eu", "allowed_in": "infrared", "gruneisen_parameter": 1.0, "slope_cm-1_per_GPa": 1.0, "kinetic_energy_and_motion": "Hf 98%"}, {"frequency_cm-1": 171, "symmetry": "Au", "allowed_in": "infrared", "gruneisen_parameter": 0.97, "slope_cm-1_per_GPa": 1.0, "kinetic_energy_and_motion": "Hf 99%"}, {"frequency_cm-1": 208, "symmetry": "Ag", "allowed_in": "Raman", "gruneisen_parameter": 1.2, "slope_cm-1_per_GPa": 1.6, "kinetic_energy_and_motion": "Hf 100%"}, {"frequency_cm-1": 416, "symmetry": "Eu", "allowed_in": "infrared", "gruneisen_parameter": 2.18, "slope_cm-1_per_GPa": 5.7, "kinetic_energy_and_motion": "O 94%; stretches Hf–O"}, {"frequency_cm-1": 436, "symmetry": "Au", "allowed_in": "infrared", "gruneisen_parameter": 1.85, "slope_cm-1_per_GPa": 5.1, "kinetic_energy_and_motion": "O 97%; stretches Hf–O"}, {"frequency_cm-1": 520, "symmetry": "Eu", "allowed_in": "infrared", "gruneisen_parameter": 1.47, "slope_cm-1_per_GPa": 4.8, "kinetic_energy_and_motion": "N 95%; stretches Hf–N"}, {"frequency_cm-1": 535, "symmetry": "Au", "allowed_in": "infrared", "gruneisen_parameter": 1.32, "slope_cm-1_per_GPa": 4.4, "kinetic_energy_and_motion": "N 98%; stretches Hf–N"}], "bulk_modulus_GPa": 159, "percent_change_of_axes_for_1_percent_of_volume": {"a": 0.33, "c": 0.33}}, "structure": {"cell": {"a": 5.56, "c": 15.46}, "sites": [["Hf", "18f", 0.0039, 0.344, 0.2496], ["O", "3a", 0, 0, 0], ["N", "3b", 0, 0, 0.5]], "relaxed_in": "r²SCAN", "starting_structure": "a calculated one from the Open Quantum Materials Database"}, "ground_state": {"method": "r²SCAN", "program": "dft", "energy_above_hull_meV_per_atom": 4, "magnetic_order": "none"}, "notes_on_the_results": {"notes": ["If it's really a metal, free electrons largely hide the infrared lines.", "A separate calculation of its harmonic spectrum, by frozen waves, found no imaginary mode at its own wavevectors."]}, "run_times": {"this_property": ["r²SCAN relaxation in a fixed cell, 5 runs (8 atoms, 9×9×9 k-mesh): from 17 s (2 steps) to 44 s (4 steps) on 16 vCPUs (Intel Xeon), summing to 2.3 min.", "r²SCAN DFPT Γ-point phonons with their ground state, 3 runs (8 atoms, 9×9×9 k-mesh): 30 to 51 min each on 16 vCPUs, summing to 2.0 h.", "Together these used 33 vCPU-hours."]}}